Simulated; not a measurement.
{"property": "migration barrier of a dopant or an impurity", "host": "SnO2", "host_structure": "rutile", "guest": "Pd", "defect": "interstitial Pd", "charge": 2, "unpaired_electrons": 0, "choice_of_charge": "A rough first look in r²SCAN tried the charges +2, +1 and 0. This one was taken as the lowest of those over part of the gap. It needn't be the stable one at a given Fermi level.", "definition": "The highest point of the lowest path that was found on which the guest can travel without end in at least one direction, counted from the defect's lowest form (a form is a relaxed local minimum), at a fixed charge and spin. As for diffusion in equilibrium, the path needn't pass through that form, though a guest that starts there has to get out of it first. The guest may take a host atom's site while that atom stays beside it (within 3.3 Å for the lowest form, unless the path has a lower one, and about 4.7 Å on the way, or 0.3 Å more in the larger cell). It leaves out the energy to form the defect, and any trapping at others.", "method": "Plane-wave PAW DFT in our DFT code, on the host's r²SCAN lattice, with the supercell fixed and all atoms free. Forms were relaxed from many starts and joined by climbing-image elastic bands, in r²SCAN at 420 eV, in 72 sites with one mean-value k-point. The search then went on from its low forms and hops in 270 sites with one mean-value k-point. In all it took 136 relaxations and 68 bands in r²SCAN. r²SCAN's barrier is from single points on the deciding structures, at 520 eV with 2×2×2 k-points. HSE06's adds to each of those the change from r²SCAN to HSE06 in the 72-site cell, where both relaxed the forms and the bands. HSE06 had no search of its own. The barrier has no spin polarisation. Single points at 420 eV, with the searches' k-points, then tested the lowest form and the highest saddle against r²SCAN's triplet and, if that lay under 2.5 eV above, against a start with opposite spins. Warnings about magnetism can come from those. A charged cell has a uniform background, and no correction, which would nearly cancel in a barrier. There is no zero-point, thermal, spin–orbit or added dispersion term.", "known_errors": "Against measured barriers of interstitials, r²SCAN missed 13 in covalent semiconductors, mostly silicon, by 0.11 eV on average (at worst 0.75 too low); 5 of H, Li and He in TiO₂, SnO₂ and In₂O₃ by 0.42 eV on average (at worst 1.15 too low); and 10 loosely measured ones, most in nitrides, by 0.43 eV on average (at worst 1.15 too low). HSE06 did about as well. None was of a halogen or in HfO₂, ZrO₂ or Al₂O₃, and a measured barrier can include trapping or be along a harder direction. The search can miss a lower form or path. A second one, with other random starts and twice the effort, moved 3 of 97 barriers by over 0.1 eV. VASP, on the same structures, came within 0.02 eV of 18 r²SCAN barriers of closed-shell defects in hosts with a gap, on average, and 0.11 at worst.", "migration_barrier_eV": {"r2SCAN": 0.89, "HSE06": 0.92}, "r2SCAN_barrier_is_for_travel": "along [0 0 1]", "directions": {"about": "These are r²SCAN's as relaxed, and those by extent count from form A. Directions and planes are in the conventional cell, and stand for their equivalents, which together may span more dimensions than one path does. All but the lowest had a lighter search, and so are upper bounds.", "r2SCAN_barriers_by_extent_of_travel_eV": {"along [0 0 1]": 0.89, "in all three dimensions": 1.45}}, "path": {"about": "Structures and energies here are r²SCAN's as relaxed, before the final single points, and energies count from form A. A letter stands for all of a form's copies by symmetry, and a hop may be taken either way. Up to five of the lowest forms are listed, with those on the path. Other atoms than those named may lie well off their sites.", "forms": {"A": {"r2SCAN_energy_eV": 0.0, "is": "Pd between the sites. Nearest to the guest are 4 O at 1.96 to 2.13 Å."}, "B": {"r2SCAN_energy_eV": 0.78, "is": "Pd between the sites. Nearest to the guest are 3 O at 1.94 to 2.00 Å and 2 O at 2.40 to 2.41 Å."}}, "hops": [{"hop": 1, "between": ["A", "A"], "largest_moves": "Pd by 1.6 Å", "r2SCAN_energies_along_it_eV": [0.0, 0.24, 0.89, 0.18, 0.0], "is_the_highest": true, "its_moments_or_occupations_change_on_the_way": true}], "a_sequence_of_hops_that_repeats": [1], "at_the_highest_saddle": "Nearest to the guest are 4 O at 2.05 Å."}, "other_spins_with_energies_over_this_lowest_form": [{"unpaired_electrons": 2, "lowest_form_eV": {"r2SCAN": 0.21, "HSE06": 0.29}, "top_of_its_path_eV": {"r2SCAN": 1.42, "HSE06": 1.51}}], "r2SCAN_as_relaxed_by_sites_in_the_supercell_eV": {"72": 0.86, "270": 0.89, "72, for the larger cell's form and saddle": 0.84}, "structures": {"about": "The cells are the host's r²SCAN ones. The atoms are those within 4.5 Å of the guest, in Å from it, as r²SCAN relaxed them. The saddle needn't lie beside the lowest form.", "space_group": "P4_2/mnm (136)", "conventional_cell_ang": [[4.76, 0.0, 0.0], [0.0, 4.76, 0.0], [0.0, 0.0, 3.2]], "supercell_ang": [[14.28, 0.0, 0.0], [0.0, 14.28, 0.0], [0.0, 0.0, 16.002]], "lowest_form": ["Pd 0.00 0.00 0.00", "O 1.08 1.64 -0.01", "O -1.08 -1.64 0.01", "O -1.33 0.85 -1.43", "O 1.33 -0.85 1.43", "O 1.60 -1.03 -1.62", "O -1.60 1.03 1.63", "Sn -2.66 0.00 0.07", "Sn 2.66 0.00 -0.07", "Sn 0.06 -2.51 -1.64", "Sn -0.06 2.51 1.64", "Sn 0.02 2.53 -1.64", "Sn -0.02 -2.53 1.64", "O 0.94 -3.33 0.01", "O -0.94 3.33 -0.01", "O -0.88 -1.46 -3.16", "O 0.88 1.46 3.16", "O 0.91 1.45 -3.16", "O -0.91 -1.45 3.16", "O -3.32 -0.91 -1.60", "O 3.32 0.91 1.60", "O 3.35 0.95 -1.67", "O -3.35 -0.95 1.67", "Sn -2.35 -0.02 -3.18", "Sn 2.35 0.02 3.19", "Sn 2.39 -0.02 -3.24", "Sn -2.39 0.02 3.24", "O -3.92 1.51 0.00", "O 3.92 -1.51 0.00", "O -1.44 -3.88 -1.60", "O 1.44 3.88 1.60", "O 1.48 3.90 -1.61", "O -1.48 -3.90 1.61"], "highest_saddle": ["Pd 0.00 0.00 0.00", "O -1.08 -1.61 0.67", "O 1.61 -1.08 -0.67", "O -1.61 1.08 -0.67", "O 1.08 1.61 0.67", "Sn -0.02 2.64 -0.86", "Sn 2.64 0.01 0.86", "Sn 0.02 -2.64 -0.86", "Sn -2.64 -0.02 0.86", "O 0.88 1.46 -2.33", "O 1.46 -0.88 2.33", "O -1.46 0.88 2.33", "O -0.88 -1.46 -2.33", "Sn -0.01 2.40 2.40", "Sn 2.40 0.01 -2.40", "Sn -2.40 -0.01 -2.40", "Sn 0.01 -2.40 2.40", "O 3.34 0.91 -0.81", "O -0.91 3.34 0.81", "O 0.91 -3.34 0.81", "O -3.34 -0.91 -0.81", "O 3.34 0.96 2.46", "O -0.96 3.34 -2.46", "O -3.34 -0.96 2.46", "O 0.96 -3.34 -2.46", "O 1.48 3.94 -0.82", "O 3.94 -1.48 0.82", "O -3.95 1.48 0.82", "O -1.48 -3.95 -0.82", "O 0.90 1.44 3.97", "O -1.44 0.90 -3.97", "O -0.91 -1.44 3.97", "O 1.44 -0.91 -3.97"]}, "warnings_in_any_run_including_those_set_aside": {"cutoff_below_recommended": "The cutoff of 420 eV is below the recommended 500 eV.", "changed_orbitals": "An atom's p, d or f electrons moved to other orbitals or atoms between two SCF runs.", "neb_electronic_states": "The barrier may be based on energies from two different electronic states.", "neb_end_point": "The last end point is at least 0.249 eV higher than another geometry on the same side of the energy maximum, so the barrier from this end point is underestimated.", "changed_spin": "The magnetic moment of an atom or the cell changed by 0.4 Bohr magnetons between two SCF runs.", "lost_moment": "An atom or the cell lost its initial magnetic moment.", "band_order_not_read": "Two electronic states cross at the path's highest point."}, "run_times": ["a first look at one charge, with several r²SCAN relaxations side by side, in our DFT code (73 atoms): 227 s on 16 vCPUs (AMD EPYC).", "a stretch of the search, which is many r²SCAN relaxations and elastic bands, in our DFT code, 3 runs (73 to 271 atoms): 3,764 to 5,483 s each on 16 vCPUs (AMD EPYC, Intel Xeon).", "r²SCAN single point, in our DFT code, 6 runs (73 atoms): 10 to 19 s each on 16 vCPUs (AMD EPYC).", "r²SCAN single point, at the higher cutoff and on the finer mesh, in our DFT code, 4 runs (271 atoms): 441 to 1,099 s each on 16 vCPUs (AMD EPYC).", "relaxations in r²SCAN and then in HSE06, in our DFT code, 2 runs (73 atoms): 68 to 138 s each on 16 vCPUs (AMD EPYC).", "elastic bands in r²SCAN and then in HSE06, with their ends' relaxations, in our DFT code, 2 runs (73 atoms): 283 to 838 s each on 16 vCPUs (AMD EPYC).", "HSE06 single point, in our DFT code, 2 runs (73 atoms): 46 to 126 s each on 16 vCPUs (AMD EPYC).", "r²SCAN single points that test a closed shell against spin-polarised states, in our DFT code (271 atoms): 884 s on 16 vCPUs (AMD EPYC).", "r²SCAN and HSE06 single points that test a closed shell against spin-polarised states, in our DFT code, 2 runs (73 atoms): 300 to 338 s each on 16 vCPUs (AMD EPYC).", "a stretch of the search, which is many r²SCAN relaxations and elastic bands, in our DFT code (271 atoms): 8,196 s on 32 vCPUs (AMD EPYC)."]}